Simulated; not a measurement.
{"formula": "Mg14NbCu", "space_group": "P-6m2", "property": "magnetic ground state among collinear orders", "method": {"name": "r²SCAN", "program": "dft", "known_error": "On metals with no moment on V to Ni or in an f shell in our tests, it told rightly whether a magnet has a net moment or is an antiferromagnet in 4 of 7, gave moments to 7 of 18 that have no magnetic order, and made weak magnets' moments several times too large. Its competing phases and elements may have used any of our builds. Put on one zero, their energies agreed within 0.13 meV per atom in nine of ten, but about one magnetic run in fifty ended in another state."}, "notes": ["The moments are spins alone, and a site's is that within a sphere whose radius is about 0.4 of its atom's shortest bond."], "caution": "Some of these results are doubtful; see the notes after them.", "structure": {"cell": {"a": 6.245, "c": 9.926}, "sites": [["Mg", "2g", 0, 0, 0.2436], ["Mg", "3j", 0.8298, 0.1702, 0], ["Mg", "3k", 0.835, 0.165, 0.5], ["Mg", "6n", 0.4925, 0.5075, 0.2542], ["Nb", "1c", "1/3", "2/3", 0], ["Cu", "1d", "1/3", "2/3", 0.5]], "relaxed_in": "r²SCAN", "starting_structure": "a calculated one from the Alexandria database"}, "values": {"magnetic_order": "antiferromagnetic", "kind_of_order_is_decided_in_this_method": true, "net_moment_μB_per_formula_unit": 0.0, "site_moments_μB": {"Nb": [1.23, -1.23]}, "list_of_orders": [{"order": "the ground state's order (spins opposed in 2/3 of the Nb–Nb pairs at 6.23 Å and all at 9.92 Å)", "energy_meV_per_magnetic_atom": -22}, {"order": "spins opposed in 2/3 of the Nb–Nb pairs at 6.23 Å and none at 9.92 Å", "energy_meV_per_magnetic_atom": -18.5}, {"order": "no moments", "energy_meV_per_magnetic_atom": 0}]}, "ground_state": {"method": "r²SCAN", "program": "dft", "energy_above_hull_meV_per_atom": 105}, "notes_on_the_results": {"notes": ["By their coarse meshes of k-points, the list's energies can be several meV off.", "Learned potentials relaxed some other structures of this formula and put them higher, and DFT didn't calculate them, so one may still be lower.", "Spins are opposed in 2/3 of the Nb–Nb pairs at 6.25 Å. The spins form alternating (101) layers, 4.7 Å apart. Only some starts reach its moments, and DFT often gives such a metal moments that the real one lacks, so this one's may not be real.", "This is the lowest state found from six collinear starts. The list's distances and energies, per Nb, are from rougher runs with fewer k-points, on the structure relaxed from parallel spins. With the two compared states relaxed and with the full k-points, this state lies 18.6 meV per Nb below the state without moments.", "This order opposes as many of the nearest spins as it can, but they form triangles, whose three spins can't all be opposed. So a non-collinear order, which this search leaves out, may be lower."]}}